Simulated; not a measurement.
{"formula": "CsSnI3", "space_group": "Pnma", "property": "lattice thermal conductivity", "of": {"temperature_K": 300}, "method": {"name": "the phonons' Boltzmann equation with three-phonon, four-phonon and isotope scattering, and wave-like tunnelling between branches, on forces from r²SCAN+rVV10", "program": "The DFT code, phono3py 4.13 and FourPhonon 1.3, with our own scripts for the force constants", "known_error": "In our tests near 300 K, some in PBEsol, crystals that were too anharmonic for this method or had imaginary modes came out at 0.3 to 4 times the measured value."}, "notes": ["An element's sites are numbered in the order in which the structure lists them.", "Wavevectors q are in the reciprocal axes of the conventional cell.", "The values leave out spin–orbit coupling.", "The remaining notes are on the crystal's structure and ground state.", "The gap of a halide in r²SCAN+rVV10 is typically 25 to 35% too narrow, by our tests.", "With spin–orbit coupling a gap in r²SCAN+rVV10 is usually too narrow, so it needn't be nearer the real one than the gap without."], "caution": "Some of these results are doubtful; see the notes after them.", "structure": {"cell": {"a": 10.393, "b": 4.711, "c": 17.707}, "sites": [["Cs", "4c", 0.0856, 0.25, 0.1694], ["Sn", "4c", 0.3442, 0.25, 0.9383], ["I", "4c", 0.204, 0.25, 0.791], ["I", "4c", 0.3349, 0.25, 0.4993], ["I", "4c", 0.4678, 0.25, 0.1183]], "relaxed_in": "r²SCAN+rVV10", "starting_structure": "a measured one from the Crystallography Open Database"}, "values": {"conductivity_W_per_m_K": null}, "ground_state": {"method": "r²SCAN+rVV10", "program": "dft", "energy_above_hull_meV_per_atom": 0, "magnetic_order": "none"}, "notes_on_the_results": {"notes": ["The conductivity isn't settled, since in displacements as large as thermal motion's at 300 K the cubic forces are 30.9% of the harmonic ones, and we trust force constants of the lattice at rest only up to 30%. The fitted force constants give no imaginary phonon.", "Its phonons' widths are on average 8.6% of their frequencies, where we trust this perturbation theory only up to 8%. The solution itself came to 0.39 W/(m K), as a mean over directions. That and the figures below may be far off, and count as no values. In our tests, crystals that were too anharmonic mostly came out at 0.4 to 0.9 times their measured conductivities, but CuI at 4 times. The force constants were fitted to the forces in 70 randomly displaced supercells, with Born charges found by perturbation theory with r²SCAN.", "By direction, the solution came to 0.32 W/(m K) along a, 0.53 along b and 0.32 along c.", "The heat capacity is 0.95 MJ/(m³ K). In displacements as large as classical thermal motion's, the cubic forces are 31% of the harmonic ones. The strongest bonds set that figure, which says little of a loosely held atom. Over all the modes, most of which carry little heat, the phonons' widths are on average 8.6% of their frequencies. Four-phonon collisions make 13% of the scattering of those that carry the heat.", "Half of the heat is carried by phonons below 22 cm⁻¹, and nine tenths below 71, in a spectrum that reaches 142. Half is carried by free paths of over 5.1 nm, in modes that hold 1.9% of the heat capacity. Half is carried by phonons that are faster than 1.1 km/s, and half by those that live longer than 4.6 ps. These medians follow whichever modes still carry the heat, so more scattering can raise them.", "By frequency, in steps of 10 cm⁻¹ from zero, the shares of the heat are 12, 32, 20, 11, 7, 5, 3, 2, 3 and 2%, with 4% above 100. By branch, counted from the lowest at each wavevector, the first 6 carry 18, 16, 13, 5, 8 and 3%, and the other 54 together 37%.", "These are the 8 modes with the largest shares of the heat on this mesh of 315 wavevectors, each with its number of equivalent wavevectors, its frequency, speed and lifetime, and their joint share: branch 3 at q = (0, 1/15, 0), ×2, 11 cm⁻¹, 2.3 km/s, 21 ps, 2.4%; branch 3 at q = (1/7, 0, 0), ×2, 10 cm⁻¹, 2.0 km/s, 25 ps, 2.2%; branch 5 at q = (1/7, 1/15, 1/3), ×8, 21 cm⁻¹, 2.1 km/s, 5.5 ps, 2.0%; branch 3 at q = (1/7, 1/15, 0), ×4, 16 cm⁻¹, 2.3 km/s, 8.6 ps, 1.8%; branch 2 at q = (1/7, 1/15, 1/3), ×8, 12 cm⁻¹, 1.3 km/s, 12 ps, 1.6%; branch 1 at q = (0, 1/15, 1/3), ×4, 10 cm⁻¹, 1.3 km/s, 21 ps, 1.6%; branch 1 at q = (1/7, 1/15, 1/3), ×8, 10 cm⁻¹, 1.2 km/s, 13 ps, 1.5%; branch 5 at q = (0, 1/15, 1/3), ×4, 19 cm⁻¹, 2.2 km/s, 5.9 ps, 1.4%. The modes nearest Γ also stand for the longer waves that the mesh misses, so their shares, and those of the lowest frequencies, depend on the mesh.", "It would be 10% higher without four-phonon scattering, the same with one isotope of each element, and 1% lower by relaxation times, which treat every collision as resisting the flow. Tunnelling between modes gives 43% of it, or 0.17 W/(m K), which is left out of the shares of the heat above. Our own correction for the longest sound waves, which phono3py's mesh samples poorly, gives 6% of the conductivity. In grains of 100 nm, whose walls scatter every phonon, it is 0.37 W/(m K), or 95% as much. That includes 0.17 W/(m K) of tunnelling, which was calculated again with the walls' scattering added to the modes' widths. Of the heat in those grains, tunnelling aside, half is carried below 24 cm⁻¹ and nine tenths below 76, and the lowest three branches carry 43%. With tunnelling, the conductivity within such a grain is 0.30 W/(m K) along a, 0.50 along b and 0.30 along c. Tunnelling isn't calculated again for the mean values without four-phonon scattering and with one isotope of each element, but is held at 0.17 W/(m K).", "By the fitted force constants, the lowest optical mode at Γ is 21 cm⁻¹, moving the atoms mostly along a, with 66% of its kinetic energy on I (37% on I2 and 24% on I3) and 27% on Sn; and the lowest mode of the waves that double the cell, at q = (0, 0, 1/2), is 12 cm⁻¹, moving the atoms mostly along a, with 60% of its kinetic energy on I (21% on I2 and 20% on I1), 20% on Cs and 19% on Sn. Under 40 cm⁻¹ the fit can be off by tens of cm⁻¹, and can hide a weak instability. A mode can be low because its atoms are heavy, so these shares needn't show which atom is held most loosely.", "At 300 K its phonons are strongly damped. Heat then also shifts their frequencies, which is left out, and can change the value by a third or more.", "A separate calculation of its harmonic spectrum, by frozen waves, found no imaginary mode at its own wavevectors.", "The remaining notes are on the crystal's structure and ground state.", "The ground state's band edges weren't searched for again with spin–orbit coupling, so its gap with that may be too wide."]}, "run_times": {"this_property": ["Drawing of randomly displaced supercells: 2 s on 4 vCPUs (AMD EPYC).", "r²SCAN+rVV10 single point, 74 runs: from 10 s (80 atoms, 1 k-point) to 62 s (100 atoms, 3 k-points) on 16 vCPUs (AMD EPYC), summing to 29 min.", "r²SCAN DFPT permittivity and Born charges with their ground state (20 atoms, 20 k-points, further k-points of its own for the field's response): 2.2 min on 16 vCPUs (Intel Xeon).", "phono3py and FourPhonon, phonon Boltzmann transport with three-phonon scattering and randomly sampled four-phonon processes, after a fit of force constants to given forces (20 atoms, 315 three-phonon q-points): 3.6 min on 16 vCPUs (Intel Xeon).", "Together these used 9.4 vCPU-hours."]}}